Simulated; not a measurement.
{"formula": "RbBaPaO4", "space_group": "I4mm", "property": "relaxed structure and formation energy", "method": {"name": "r²SCAN", "program": "dft", "known_error": "On compounds of Pa to Cm in our tests, with or without rVV10, it missed over 50 measured formation enthalpies by 0.07 to 0.08 eV per atom and 147 volumes by 2.2% on average. Its competing phases and elements may have used any of our builds. Put on one zero, their energies agreed within 0.13 meV per atom in nine of ten, but about one magnetic run in fifty ended in another state."}, "notes": ["A learned potential took the relaxation's first steps, and DFT finished it. No distortion of lower symmetry was looked for, except any that an order of spins or orbitals brings, so the crystal may be unstable against one.", "The values with spin–orbit coupling rest on a further run, with no atom moved. All the others leave it out. With Pa to Cm we haven't tested the coupling's effect on the formation energy against measurement, and it can differ much between functionals and between programs.", "The hull is built from a list of measured and predicted phases of these elements, in the same method. Most of those were relaxed by a learned potential and then loosely by DFT, which in a few left the potential's cell as it was.", "In our tests the cohesive energies of Th to Cm missed by up to 1 eV per atom.", "A label such as O1 counts that element's sites, in the structure's order.", "The formation energy is relative to bcc Rb, bcc Ba, tetragonal Pa and O₂ molecules.", "Our list of phases has no other structure of this formula, so none was compared.", "Few compounds of Pa have been made, so a missing competing phase is likelier than usual.", "Protactinium has no stable isotope, so this crystal is radioactive.", "Where empty 5f levels set the gap, that in r²SCAN can be far narrower than a hybrid functional's, and we haven't tested it against measurement.", "With spin–orbit coupling a gap in r²SCAN is usually too narrow, so it needn't be nearer the real one than the gap without."], "values": {"formation_energy_eV_per_atom": -3.228, "energy_above_hull_meV_per_atom": 6, "cohesive_energy_eV_per_atom": 6.16, "band_gap_eV": 3.65, "gap_is_direct": true, "least_direct_gap_eV": 3.65, "density_g_per_cm3": 6.42, "volume_Å3_per_atom": 19.14, "magnetic_order": "none", "formation_energy_with_spin_orbit_eV_per_atom": -3.243, "band_gap_with_spin_orbit_eV": 3.19, "least_direct_gap_with_spin_orbit_eV": 3.28, "dimensions_of_bonding": 3, "is_polar": true, "nearest_neighbours_Å": {"Pa–O": 2.09, "Ba–O": 2.61, "Rb–O": 2.71}, "neighbours": {"Rb": "9 O (1 at 2.71, 4 at 3.11 and 4 at 3.14 Å)", "Ba": "9 O (1 at 2.61, 4 at 2.93 and 4 at 3.14 Å)", "Pa": "6 O (2 at 2.09 and 4 at 2.23 Å) [PaO₆ octahedron, angles 85 to 95°]", "O1": "1 Pa at 2.09 Å, 1 Ba at 2.61 Å and 4 Rb at 3.14 Å", "O2": "1 Pa at 2.09 Å, 1 Rb at 2.71 Å and 4 Ba at 3.14 Å", "O3": "2 Pa at 2.23 Å (170° apart), 2 Ba at 2.93 Å and 2 Rb at 3.11 Å"}, "shortest_distances_of_other_pairs_Å": {"Rb–Pa": 3.72, "Ba–Pa": 3.77}, "lowest_mixture_of_other_formulas": [{"formula": "Rb2BaPa2O7", "space_group": "I4/mmm", "share_of_atoms": 0.571, "formation_energy_eV_per_atom": -3.297, "structure_is_from": "Alexandria"}, {"formula": "Ba4Pa2O9", "space_group": "P2_1/c", "share_of_atoms": 0.238, "formation_energy_eV_per_atom": -3.489, "structure_is_by_analogy": true}, {"formula": "Rb3Ba2PaO6", "space_group": "C2/m", "share_of_atoms": 0.191, "formation_energy_eV_per_atom": -2.725, "structure_is_from": "Alexandria"}], "energy_above_that_mixture_meV_per_atom": 6}, "structure": {"cell": {"a": 4.439, "c": 13.6}, "sites": [["Rb", "2a", 0, 0, 0], ["Ba", "2a", 0, 0, 0.3008], ["Pa", "2a", 0, 0, 0.6467], ["O", "2a", 0, 0, 0.493], ["O", "2a", 0, 0, 0.8007], ["O", "4b", 0, 0.5, 0.1606]], "relaxed_in": "r²SCAN", "before_relaxation": {"source": "a calculated one from the Alexandria database", "space_group": "I4mm", "cell": {"a": 4.474, "c": 13.732}, "sites": [["Rb", "2a", 0, 0, 0], ["Ba", "2a", 0, 0, 0.3006], ["Pa", "2a", 0, 0, 0.6476], ["O", "2a", 0, 0, 0.495], ["O", "2a", 0, 0, 0.801], ["O", "4b", 0, 0.5, 0.1611]]}}, "notes_on_the_results": {"notes": ["Through its 9 O, Ba shares faces with 4 Ba and 4 Pa, and corners with 4 Ba and 1 Pa. Through its 6 O, Pa shares faces with 4 Ba, and corners with 1 Ba and 4 Pa (Pa–O–Pa 170°). That count leaves out Rb.", "The relaxed crystal is itself among the listed phases, one from Alexandria.", "No moments survive from a start with parallel spins.", "The band gap is direct, at the zone-boundary point k = (0, 0, 1). Here k is in the reciprocal axes of the conventional cell."]}, "run_times": {"relaxation_and_ground_state": ["The learned potential PET-MAD, first guess at the structure, which DFT may not use (7 atoms): 15 s on 4 vCPUs (AMD EPYC).", "r²SCAN single point, 3 runs (7 atoms): from 8 s (75 k-points) to 15 s (75 k-points, spin-polarised) on 4 vCPUs (Intel Xeon), summing to 36 s.", "r²SCAN relaxation (7 atoms, 75 k-points, 5 steps): 12 s on 4 vCPUs (Intel Xeon).", "r²SCAN single point with band energies, 2 runs (7 atoms, 75 k-points): 9 s (bands at 10 k-points) and 12 s (bands at 54 k-points) on 4 vCPUs (Intel Xeon).", "r²SCAN+SOC single point with band energies (7 atoms, 75 k-points, bands at 10 k-points): 18 s on 4 vCPUs (Intel Xeon).", "r²SCAN+SOC single point with band energies (7 atoms, 75 k-points, with a search for the band edges over many further k-points): 9 s on 16 vCPUs (AMD EPYC).", "Together these used 9.2 vCPU-minutes."]}}